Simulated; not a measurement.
{"formula": "LiSbF6", "space_group": "R-3", "property": "orbital make-up of the electronic states", "method": {"name": "r²SCAN, with Löwdin's projections of the states", "program": "our DFT code", "known_error": "In our tests on 61 crystals, our DFT code and VASP agreed within 0.05 eV on a centre and 1 point on a share nine times in ten, but another choice of orbitals often changes a share by 10 to 60% of itself, and typically moves a centre by 0.1 eV, or by 0.3 for an early metal's d and 0.7 for a metal's p."}, "notes": ["Our DFT code projects the states on free atoms' orbitals, made orthogonal by Löwdin's method, and our own script averages over energy, so counts and shares are approximate.", "A shell's centre is the mean energy of the middle 80% of its filled states, over all its element's atoms, and its marks are the means around their 10% and 90% points. Its count includes its share of the bonds, so a formally empty shell has one too.", "What a shell has below the lowest energy that is counted, as in the 2s bands of N, O and F, is left out, so its count can be short.", "Energies are from the valence-band top, and states are counted down to −12 eV, or −17 for Sb 5s. A shell may have gaps between its marks, so its centre is a mean and needn't be a level. Weight in a distant band can pull a mark far out, and the centre too.", "The shares of the highest filled and the lowest empty state are means over any states that are degenerate with them. Those within 0.3 eV can differ, since a flatter band nearby can outweigh that state.", "The rest of the states lies in shells that aren't named, such as most elements' outer s, or in no orbital, as between the atoms. Most metals' empty p shells aren't projected on, so their neighbours' counts and shares take in part of that weight.", "These states are calculated without spin–orbit coupling, which would split Sb 5p.", "The remaining notes are on the crystal's structure and ground state.", "The gap of a halide in r²SCAN is typically 25 to 35% too narrow, by our tests."], "caution": "The crystal's structure or ground state is in some doubt; see the notes after the results.", "structure": {"cell": {"a": 5.09, "c": 13.609}, "sites": [["Li", "3a", 0, 0, 0], ["Sb", "3b", 0, 0, 0.5], ["F", "18f", 0.0113, 0.3856, 0.2471]], "relaxed_in": "r²SCAN", "starting_structure": "a calculated one from the Materials Project"}, "values": {"filled_shells": {"Sb 5s": {"electrons_per_atom": 0.6, "centre_eV": -6.53, "lower_mark_eV": -6.6, "upper_mark_eV": -6.5}, "Sb 5p": {"electrons_per_atom": 0.8, "centre_eV": -3.4, "lower_mark_eV": -3.7, "upper_mark_eV": -2.0}, "F 2p": {"electrons_per_atom": 5.6, "centre_eV": -1.23, "lower_mark_eV": -3.7, "upper_mark_eV": -0.1}}, "shares_within_0.3_eV_of_the_valence_band_top_percent": {"F 2p": 100}, "shares_within_0.3_eV_of_the_conduction_band_bottom_percent": {"Sb 5s": 41, "F 2p": 30, "the rest": 29}, "shares_of_the_highest_filled_state_percent": {"F 2p": 100}, "shares_of_the_lowest_empty_state_percent": {"Sb 5s": 39, "F 2p": 27, "the rest": 34}}, "ground_state": {"method": "r²SCAN", "program": "our DFT code", "energy_above_hull_meV_per_atom": 0, "magnetic_order": "none"}, "notes_on_the_results": {"notes": ["The remaining notes are on the crystal's structure and ground state.", "Learned potentials relaxed some other structures of this formula and put them higher, and DFT didn't calculate them, so one may still be lower."]}, "run_times": {"this_property": ["Our DFT code, r²SCAN single point with density of states (8 atoms, 6×6×6 k-mesh, 13×13×13 k-mesh for the density of states): 10 s on 16 vCPUs (Intel Xeon)."]}}